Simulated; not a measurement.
{"formula": "C2H6KN4O4P", "space_group": "Fdd2", "property": "second-order optical susceptibility", "method": {"name": "r²SCAN perturbation theory to third order, for the electrons at low frequency with the ions held, on the structure from r²SCAN+rVV10", "program": "The DFT code, with our own scripts for the figures over directions", "known_error": "In our tests on 17 crystals with gaps over 1.5 eV in r²SCAN, a main entry was typically 15% from the one measured with infrared light and at worst 3 times it, in NaNO₂, and small entries were far rougher."}, "notes": ["The response has local fields but no excitons, and keeps r²SCAN's own gap, which is about 5.9 eV on its k-mesh, though a mesh can miss the band edges.", "d is half of χ⁽²⁾, in Voigt's notation with x, y and z along a, b and c. Symmetry, and Kleinman's at low frequency, gives the entries that aren't listed, and all change sign in the inverted crystal.", "A powder's d is Kurtz and Perry's root mean square over orientations, which ignores phase matching. The largest d is a size, without its sign.", "Miller's ratio is the powder's d over the cube of the mean linear susceptibility.", "The groups that contain hydrogen are held in one orientation here. In a real crystal such groups often turn or are disordered, which can average their share of the effect away.", "The remaining notes are on the crystal's structure and ground state.", "The gap in r²SCAN+rVV10 is typically 20 to 30% too narrow, by our tests."], "values": {"powder_d_pm_per_V": 0.83, "largest_d_with_pump_and_harmonic_polarised_alike_pm_per_V": 1.22, "light_polarised_for_that_d": "at θ = 55° from z and φ = 90° from x", "d_pm_per_V": {"d32": -1.06, "d31": 0.88, "d33": 0.05}, "refractive_indices_for_light_polarised": {"along a": 1.591, "along b": 1.665, "along c": 1.536}, "miller_ratio_pm_per_V": 0.22}, "structure": {"cell": {"a": 10.336, "b": 12.542, "c": 10.842}, "sites": [["K", "8a", 0, 0, -0.0043], ["C", "16b", 0.0821, 0.1377, 0.7138], ["P", "8a", 0, 0, 0.3133], ["O", "16b", 0.0178, 0.3607, 0.28], ["O", "16b", 0.032, 0.1003, 0.245], ["N", "16b", 0.0981, 0.2987, 0.9497], ["N", "16b", 0.1219, 0.2288, 0.6562], ["H", "16b", 0.0281, 0.2941, 0.8848], ["H", "16b", 0.0669, 0.2939, 0.679], ["H", "16b", 0.1132, 0.4796, 0.2327]], "relaxed_in": "r²SCAN+rVV10", "starting_structure": "a calculated one from the Materials Project"}, "ground_state": {"method": "r²SCAN+rVV10", "program": "dft", "energy_above_hull_meV_per_atom": 30, "magnetic_order": "none"}, "run_times": {"this_property": ["r²SCAN DFPT Raman tensors and χ⁽²⁾ with their ground state (36 atoms, 3×3×3 k-mesh, further k-points of its own for the field's response): 30 s on 16 vCPUs (AMD EPYC)."]}}